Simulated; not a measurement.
{"formula": "LiPdGa", "space_group": "P-3m1", "property": "relaxed structure and formation energy", "method": {"name": "r²SCAN", "program": "dft", "known_error": "On alloys and other crystals with few anions or none in our tests, it missed measured formation enthalpies by 0.05 eV per atom and volumes by 1.5% on average. Its competing phases and elements may have used any of our builds. Put on one zero, their energies agreed within 0.13 meV per atom in nine of ten, but about one magnetic run in fifty ended in another state."}, "notes": ["A learned potential took the relaxation's first steps, and DFT finished it. No distortion of lower symmetry was looked for, except any that an order of spins or orbitals brings, so the crystal may be unstable against one.", "The hull is built from a list of measured and predicted phases of these elements, in the same method. Most of those were relaxed by a learned potential and then loosely by DFT, which in a few left the potential's cell as it was.", "In our tests the cohesive energies of 22 transition metals missed by 0.4 eV per atom on average, and a compound carries its elements' errors in proportion.", "The states at the Fermi level are averaged over about 0.1 eV.", "A label such as Li1 counts that element's sites, in the structure's order.", "The formation energy is relative to bcc Li, fcc Pd (ferromagnetic in r²SCAN, unlike the real metal; the moments lower that metal by about 10 meV per Pd atom) and α-Ga."], "structure": {"cell": {"a": 4.321, "c": 5.186}, "sites": [["Li", "1a", 0, 0, 0], ["Li", "1b", 0, 0, 0.5], ["Pd", "2d", "1/3", "2/3", 0.1847], ["Ga", "2d", "1/3", "2/3", 0.6867]], "relaxed_in": "r²SCAN", "before_relaxation": {"source": "a guess, made by putting other elements into another crystal's structure, and relaxing or resizing it with learned potentials", "space_group": "P-3m1", "cell": {"a": 4.317, "c": 5.167}, "sites": [["Li", "1a", 0, 0, 0], ["Li", "1b", 0, 0, 0.5], ["Pd", "2d", "1/3", "2/3", 0.1826], ["Ga", "2d", "1/3", "2/3", 0.6854]]}}, "values": {"formation_energy_eV_per_atom": -0.623, "energy_above_hull_meV_per_atom": 0, "cohesive_energy_eV_per_atom": 3.46, "band_gap_eV": 0.0, "states_at_fermi_level_per_eV_per_atom": 0.29, "unenhanced_sommerfeld_coefficient_mJ_per_K2_per_mol_of_atoms": 0.68, "density_g_per_cm3": 7.25, "volume_Å3_per_atom": 13.98, "magnetic_order": "none", "dimensions_of_bonding": 3, "is_polar": false, "nearest_neighbours_Å": {"Pd–Ga": 2.58, "Li–Li": 2.59}, "neighbours": {"Li1": "2 Li at 2.59 Å, 6 Pd at 2.67 Å and 6 Ga at 2.98 Å", "Li2": "2 Li at 2.59 Å, 6 Ga at 2.68 Å and 6 Pd at 2.98 Å", "Pd": "5 Ga (4 at 2.58 and 1 at 2.60 Å) and 6 Li (3 at 2.67 and 3 at 2.98 Å)", "Ga": "5 Pd (4 at 2.58 and 1 at 2.60 Å) and 6 Li (3 at 2.68 and 3 at 2.98 Å)"}, "shortest_distances_of_other_pairs_Å": {"Pd–Pd": 3.15, "Ga–Ga": 3.16}, "lowest_mixture_of_other_formulas": [{"formula": "Li2PdGa2", "space_group": "R-3m", "share_of_atoms": 0.556, "formation_energy_eV_per_atom": -0.541, "structure_is_by_analogy": true}, {"formula": "LiPd2Ga", "space_group": "Fm-3m", "share_of_atoms": 0.444, "formation_energy_eV_per_atom": -0.696, "structure_is_from": "the Materials Project"}], "energy_above_that_mixture_meV_per_atom": -13}, "notes_on_the_results": {"notes": ["Another structure of this formula, one from OQMD in space group Pnma, lies 15 meV per atom above the crystal.", "The relaxed crystal is itself among the listed phases, one built by analogy with a form of LiMgPd₂Ga₂.", "No lower state came from starting with parallel spins."]}, "run_times": {"relaxation_and_ground_state": ["The learned potential PET-MAD, first guess at the structure, which DFT may not use (6 atoms): 7 s on 4 vCPUs (AMD EPYC).", "r²SCAN single point, 5 runs (6 atoms): from 7 s (448 k-points, light settings) to 14 s (448 k-points, spin-polarised, light settings) on 4 vCPUs (Intel Xeon), summing to 55 s.", "r²SCAN relaxation (6 atoms, 525 k-points, 5 steps): 15 s on 4 vCPUs (Intel Xeon).", "r²SCAN relaxation (6 atoms, 1,152 k-points, 6 steps): 9 s on 16 vCPUs (Intel Xeon).", "r²SCAN single point with band energies (6 atoms, 486 k-points, bands at 329 k-points): 14 s on 4 vCPUs (Intel Xeon).", "Together these used 8.5 vCPU-minutes."]}}